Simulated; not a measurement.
{"formula": "V2W3Mo4", "space_group": "P-3m1", "property": "electric field gradients and quadrupole couplings", "method": {"name": "r²SCAN", "program": "dft", "known_error": "In our tests on 74 crystals, 83 quadrupole couplings of various elements lay typically 10% from the measured ones, and within 25% four times in five, though small ones can be far off."}, "notes": ["Spin–orbit coupling is left out, which can move the gradients at and beside W. In our tests it moved some heavy elements' by next to nothing, and Bi's in Bi₂Se₃ by over half."], "caution": "Some of these results are doubtful; see the notes after them.", "values": {"sites": null}, "structure": {"cell": {"a": 4.408, "c": 8.125}, "sites": [["V", "2d", "1/3", "2/3", 0.2208], ["W", "1a", 0, 0, 0], ["W", "2d", "1/3", "2/3", 0.5581], ["Mo", "2c", 0, 0, 0.3328], ["Mo", "2d", "1/3", "2/3", 0.8891]], "relaxed_in": "r²SCAN", "starting_structure": "a guess, made by putting other elements into another crystal's structure, and relaxing or resizing it with learned potentials"}, "ground_state": {"method": "r²SCAN", "program": "dft", "energy_above_hull_meV_per_atom": 0, "magnetic_order": "none"}, "notes_on_the_results": {"notes": ["The gradients are for atoms at rest. Vzz is the tensor's principal value of largest size, in 10²¹ V/m², and η its asymmetry. C_Q is the size of eQVzz/h, for ⁵¹V, which has spin 7/2 and Q = −52 mb (Stone, IAEA, INDC(NDS)-0833, 2021). A site's number counts its element's sites in the structure's order. None is given as a value, since a gradient at V didn't settle.", "The gradient at V didn't settle, since its Vzz of about +0.02 changes by 0.05 on a coarser mesh of k-points.", "Vzz at other sites: W1 +0.62, W2 +2.41, Mo1 −0.28, Mo2 −0.08. Vzz at W1 and Mo is unsure, since it changes much with the k-points.", "At another element's site that isn't called unsure, a coarser mesh of k-points may change the gradient by up to a quarter, or by 0.04 × 10²¹ V/m² where it is small."]}, "run_times": {"this_property": ["r²SCAN single point with electric field gradients, 2 runs (9 atoms): 11 s (1,800 k-points) and 19 s (3,630 k-points) on 16 vCPUs."]}}